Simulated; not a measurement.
{"formula": "AgRhO2", "space_group": "R-3m", "property": "point defect", "of": {"defect": "N on O's site"}, "method": {"name": "r²SCAN supercell at one k-point, searched from several starting structures in PBEsol, corrected for its size, and set against HSE06's band edges", "program": "VASP 6.6.1, with our DFT code for the band edges and the permittivity, and pydefect 0.10.1 for the correction", "known_error": "Twenty-four acceptors' levels were 0.26 eV from measured ones on average, and mostly too deep; formation energies were 0.5 eV off for Schottky and Frenkel pairs, nearly all in halides, and a like calculation of neutral oxygen vacancies was 0.8 eV off."}, "notes": ["Charges from +1 to −1 were calculated, in a supercell of 72 atoms whose images lie 9.9 Å apart. There, at one mean-value k-point, away from Γ, VASP relaxed eight defect structures with PBEsol, and then, with r²SCAN, the best at each charge that the defect held. A relaxation stops, often at its first step in the second functional, once it is predicted to gain under 4 meV more in the first or 8 meV in the second, and that gain is counted. One that runs out of steps may have up to 50 meV left. The size correction (after Kumagai and Oba) uses a static permittivity of 11.8 to 12.4 by axis.", "This method has missed carriers that trap themselves on low-spin Co in its oxides, so it may miss one on Rh here, and a level near a band edge may in truth be deeper.", "N₂ and O₂ are taken as no richer than at 1000 K and 1 bar, and all else is at 0 K.", "Only the nearest neighbours are listed, so longer bonds may be left out.", "The remaining notes are on the crystal's structure and ground state.", "r²SCAN puts Cu's and Ag's filled d levels too high, so such a compound's gap is typically 0.8 to 1.5 eV too narrow, and can close."], "caution": "Some of these results are doubtful; see the notes after them.", "structure": {"cell": {"a": 3.075, "c": 18.684}, "sites": [["Ag", "3a", 0, 0, 0], ["Rh", "3b", 0, 0, 0.5], ["O", "6c", 0, 0, 0.1126]], "relaxed_in": "r²SCAN", "starting_structure": "a calculated one from the Materials Project"}, "values": {"host_band_gap_eV": 2.11, "stable_charges": [0, -1], "further_charges_may_be_stable": true, "transition_levels": [{"charges": "0/-1", "above_valence_band_eV": null, "below_conduction_band_eV": null}], "formation_energy_with_fermi_level_at_valence_band_top_eV": {"0": null, "-1": 3.53}, "formation_energy_with_fermi_level_in_mid_gap_eV": 2.48, "growth_for_these_energies": {"favours_the_defect": "most", "chemical_potentials_from_elements_at_0_K_eV": {"N": -1.03, "O": -1.28}, "in_equilibrium_with": ["elemental Ag", "N₂ gas at 1000 K and 1 bar", "solid Rh₂O₃ from the Materials Project"]}, "unpaired_electrons": {"0": 1, "-1": 0}}, "ground_state": {"method": "r²SCAN", "program": "our DFT code", "energy_above_hull_meV_per_atom": 0, "magnetic_order": "none"}, "notes_on_the_results": {"notes": ["Aligned by the mean electrostatic potential, HSE06's valence-band top lies 0.87 eV below r²SCAN's, and its conduction-band bottom 0.42 eV above r²SCAN's, whose gap is 0.82 eV with the supercell's settings. Unless it is said below, a deep level stays put while those edges move, so its depth changes by that edge's shift.", "At a charge of 0 the hole has a wide orbital made of the band's own states, so that hole's energy is counted from the valence-band top, and moves with it from r²SCAN to HSE06. It isn't clear whether one of its orbitals shifts with a band edge from r²SCAN to HSE06, which leaves its acceptor level (between 0.39 and 1.25 eV above the valence-band top) unsettled.", "At a charge of −1, it has 3 Rh at 1.99 Å and 1 Ag at 2.06 Å, where O had 3 Rh at 2.04 Å and 1 Ag at 2.10 Å. At a charge of 0, with one unpaired electron and 53% of the atoms' spin on three Rh and one N, it has 3 Rh at 1.96 Å and 1 Ag at 2.10 Å, where O had 3 Rh at 2.04 Å and 1 Ag at 2.10 Å.", "At a charge of 0 the defect can capture an electron from the conduction-band bottom, which frees 1.72 eV. Its luminescence isn't settled, since its level (0/−1) turns on whether one of its orbitals moves with a band edge, which is in doubt, so these numbers are only for information. The atoms then move, by 0.6 amu^½ Å in mass-weighted distance, and give 0.09 eV to phonons, so the emission peaks at 1.63 eV. Of that relaxation, 0.02 eV is the correction for the cell's size, mostly for the ions' polarisation beyond it. The motion and its forces are only those within the cell. They relax too little within the cell for the phonons' energy to be told from noise, but by a classical estimate the band is 0.16 eV wide at half its height at 300 K. As it came, that energy is 68 meV, for a Huang–Rhys factor of 1.3, which is only for information. The two states' parabolas cross 7.5 eV up, which is the classical barrier to capture without light. Any error in HSE06's gap passes into these energies.", "These numbers aren't settled, and are only for information. With the Fermi level at the valence-band top, the formation energy came out at 3.15 eV at a charge of 0. Counted from the valence-band top, the runs put the level (0/−1) at 0.39 eV.", "With the Fermi level at the valence-band top, the formation energy is 3.16 eV at a charge of +1. By these runs that charge is never stable, and in a larger cell the defect may not keep it."]}, "run_times": {"this_property": ["Our DFT code, r²SCAN single point (4 atoms, 256 k-points): 4 s on 4 vCPUs (AMD EPYC).", "Our DFT code, HSE06 single point with band energies (4 atoms, 432 k-points, bands at 4 k-points): 52 s on 16 vCPUs (AMD EPYC).", "Our DFT code, r²SCAN single point with band energies (4 atoms, 432 k-points, bands at 4 k-points): 4 s on 4 vCPUs (AMD EPYC).", "Our DFT code, r²SCAN DFPT Γ-point phonons, permittivity and Born charges with their ground state (4 atoms, 400 k-points, further k-points of its own for the field's response): 33 s on 4 vCPUs (Intel Xeon).", "pydefect, finite-size charge corrections, 10 runs: 2 to 3 s each on 4 vCPUs, summing to 24 s.", "Its runs, timed or not, include those on the perfect crystal, and any on an element, but not those behind its hull of competing phases."]}}